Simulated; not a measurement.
{"formula": "TbMn6Ge6", "space_group": "P6/mmm", "property": "magnetic ground state among collinear orders", "method": {"name": "r²SCAN", "program": "our DFT code", "known_error": "On metals of V to Ni other than oxides and halides in our tests, it told rightly whether a magnet has a net moment or is an antiferromagnet in 82 of 96, made strong magnets' net moments 14% too large on average, and gave moments to 13 of 22 that have no magnetic order. Its competing phases and elements may have used one too. Put on one zero, their energies agreed within 0.13 meV per atom in nine of ten, but about one magnetic run in fifty ended in another state."}, "notes": ["The moments are spins alone, and a site's is that within a sphere whose radius is about 0.4 of its atom's shortest bond.", "A label such as Ge2 counts that element's sites, in the structure's order.", "Tb is calculated as trivalent, with its 4f electrons held in the core, so their moment and levels are left out. Its PAW file is pslibrary's, regenerated with an added f projector that was set by agreement with VASP.", "r²SCAN can give a metal moments that are too large, or that the real one lacks, and can choose the wrong order."], "caution": "Some of these results are doubtful; see the notes after them.", "values": {"magnetic_order_without_4f_moments": "antiferromagnetic", "kind_of_order_is_decided_in_this_method": true, "net_moment_without_4f_moments_μB_per_formula_unit": 0.0, "site_moments_without_4f_moments_μB": {"Mn": [2.46, -2.46], "Ge2": [0.15, -0.15], "Ge3": [0.14, -0.14]}, "list_of_orders": [{"order": "the ground state's order (spins opposed in none of the Mn–Mn pairs at 2.58 Å, none at 4.05 Å and all at 4.12 Å)", "energy_meV_per_magnetic_atom": -16.8}, {"order": "parallel spins", "energy_meV_per_magnetic_atom": 0}, {"order": "spins opposed in none of the Mn–Mn pairs at 2.58 Å, all at 4.05 Å and none at 4.12 Å", "energy_meV_per_magnetic_atom": 18.2}, {"order": "spins opposed in none of the Mn–Mn pairs at 2.58 Å, all at 4.05 Å and all at 4.12 Å", "energy_meV_per_magnetic_atom": 25}]}, "structure": {"cell": {"a": 5.185, "c": 8.147}, "sites": [["Tb", "1a", 0, 0, 0], ["Mn", "6i", 0.5, 0, 0.2517], ["Ge", "2c", "1/3", "2/3", 0], ["Ge", "2d", "1/3", "2/3", 0.5], ["Ge", "2e", 0, 0, 0.3448]], "relaxed_in": "r²SCAN", "starting_structure": "a calculated one from the Materials Project"}, "ground_state": {"method": "r²SCAN", "program": "our DFT code", "energy_above_hull_meV_per_atom": 38}, "notes_on_the_results": {"notes": ["By their coarse meshes of k-points, the list's energies can be several meV off.", "Spins are parallel out to 4.05 Å, and opposed in all of the Mn–Mn pairs at 4.10 Å and in none at 4.49 Å. The spins form (001) layers 4.1 Å apart, two up and two down.", "This is the lowest state found from 19 collinear starts. The list's distances and energies, per Mn, are from rougher runs with fewer k-points, on the structure relaxed from parallel spins. With the two compared states relaxed and with the full k-points, this state lies 17.8 meV per Mn below parallel spins. The list leaves out further states, from +71 up."]}}